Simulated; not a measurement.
{"formula": "K4Fe2O5", "space_group": "P2_1/c", "property": "relaxed structure and formation energy", "method": {"name": "r²SCAN+U (U = 2.5 eV on Fe)", "program": "dft", "known_error": "On oxides and halides with a U in our tests, it missed measured formation enthalpies by 0.03 eV per atom and volumes by 1% on average. Its competing phases and elements may have used any of our builds. Put on one zero, their energies agreed within 0.13 meV per atom in nine of ten, but about one magnetic run in fifty ended in another state."}, "notes": ["A learned potential took the relaxation's first steps, and DFT finished it. No distortion of lower symmetry was looked for, except any that an order of spins or orbitals brings, so the crystal may be unstable against one.", "The hull is built from a list of measured and predicted phases of these elements, in the same method. Most of those were relaxed by a learned potential and then loosely by DFT, which in a few left the potential's cell as it was.", "The energies of the metals with a U, and of O₂, F₂ and Cl₂, each have a shift that is fitted to measured formation enthalpies.", "A label such as K1 counts that element's sites, in the structure's order.", "The formation energy is relative to bcc K, Fe's fitted energy and O₂'s fitted energy.", "In our tests on oxides, the gap in r²SCAN with a U missed measured ones by 0.5 eV on average, and was about as often too wide as too narrow.", "r²SCAN+U can choose the wrong magnetic order, or give one to a crystal that really has none."], "values": {"formation_energy_eV_per_atom": -1.716, "energy_above_hull_meV_per_atom": 0, "band_gap_eV": 3.29, "gap_is_direct": true, "least_direct_gap_eV": 3.29, "density_g_per_cm3": 3.14, "volume_Å3_per_atom": 16.71, "magnetic_order": "antiferromagnetic", "kind_of_order_is_decided_in_this_method": true, "net_moment_μB_per_formula_unit": 0.0, "dimensions_of_bonding": 3, "is_polar": false, "nearest_neighbours_Å": {"Fe–O": 1.83, "K–O": 2.61}, "neighbours": {"K1": "6 O at 2.63 to 3.07 Å", "K2": "6 O (4 at 2.61 to 2.77 and 2 at 3.12 to 3.44 Å), 4 Fe (1 at 3.33, 1 at 3.39 and 2 at 3.46 Å) and 1 K at 3.35 Å [1 more O at 3.64 Å]", "Fe": "4 O (1 at 1.83, 1 at 1.91 and 2 at 1.92 Å) [FeO₄ tetrahedron, angles 105 to 118°]", "O1": "2 Fe at 1.91 Å (180° apart) and 4 K (2 at 2.72 and 2 at 2.77 Å)", "O2": "2 Fe at 1.92 Å (136° apart) and 5 K at 2.79 to 3.44 Å", "O3": "1 Fe at 1.83 Å and 5 K at 2.61 to 2.71 Å"}, "shortest_distances_of_other_pairs_Å": {"K–Fe": 3.26, "Fe–Fe": 3.57}, "lowest_mixture_of_other_formulas": [{"formula": "K3FeO3", "space_group": "Cmc2_1", "share_of_atoms": 0.636, "formation_energy_eV_per_atom": -1.651, "structure_is_by_analogy": true}, {"formula": "KFeO2", "space_group": "Pbca", "share_of_atoms": 0.364, "formation_energy_eV_per_atom": -1.802, "structure_is_from": "the Materials Project"}], "energy_above_that_mixture_meV_per_atom": -10}, "structure": {"cell": {"a": 6.401, "b": 5.923, "c": 9.972, "beta": 103.51}, "sites": [["K", "4e", 0.2332, 0.1213, 0.4836], ["K", "4e", 0.4043, 0.5913, 0.6629], ["Fe", "4e", 0.0932, 0.6135, 0.3449], ["O", "2a", 0, 0, 0], ["O", "4e", 0.0996, 0.1455, 0.7301], ["O", "4e", 0.3633, 0.7341, 0.403]], "relaxed_in": "r²SCAN+U (U = 2.5 eV on Fe)", "before_relaxation": {"source": "a calculated one from the Materials Project", "space_group": "P2_1/c", "cell": {"a": 6.382, "b": 5.939, "c": 10.015, "beta": 104.12}, "sites": [["K", "4e", 0.231, 0.1224, 0.4828], ["K", "4e", 0.4058, 0.5911, 0.6636], ["Fe", "4e", 0.0923, 0.6153, 0.3444], ["O", "2a", 0, 0, 0], ["O", "4e", 0.1083, 0.1454, 0.7302], ["O", "4e", 0.3621, 0.7358, 0.4026]]}}, "notes_on_the_results": {"notes": ["Through its 4 O, Fe shares corners with 3 Fe (Fe–O–Fe 136 to 180°). That count leaves out K.", "The K₃FeO₃ in the mixture lies 10 meV per atom below a measured form, which is in space group C2/m (COD 1528828).", "Learned potentials relaxed some other structures of this formula and put them higher, and DFT didn't calculate them, so one may still be lower. The nearest are in space groups C2/c and P4_2/mnm, and are estimated to lie about 20 and 185 meV per atom higher.", "The relaxed crystal is itself among the listed phases, one from the Materials Project, and the Materials Project or the COD lists a sample in its space group.", "Occupations of the d shells' natural orbitals, out of 1 for each spin, with U = 2.5 eV on Fe: Fe, majority 1.00, 0.99 × 4 and minority 0.25, 0.23, 0.21, 0.15, 0.14.", "The band gap is direct, at the zone-boundary point k = (0, 0.5, 0). Here k is in the reciprocal axes of the conventional cell."]}, "run_times": {"relaxation_and_ground_state": ["The learned potential PET-OMat, first guess at the structure, which DFT may not use (22 atoms): 13 s on 4 vCPUs (AMD EPYC).", "r²SCAN+U single point, 8 runs (22 atoms): from 17 s (24 k-points, light settings) to 35 s (24 k-points, spin-polarised) on 4 vCPUs (AMD EPYC), summing to 3.5 min.", "r²SCAN+U single point, 14 runs (spin-polarised): from 7 s (22 atoms, 24 k-points, light settings) to 37 s (22 atoms, 120 k-points) on 16 vCPUs (AMD EPYC), summing to 3.5 min.", "r²SCAN+U relaxation, 2 runs (22 atoms, 24 k-points, spin-polarised): 20 s (6 steps) and 20 s (5 steps) on 16 vCPUs (AMD EPYC).", "r²SCAN+U single point with band energies, 2 runs (22 atoms, 120 k-points, spin-polarised): 54 s (bands at 38 k-points) and 90 s (bands at 77 k-points) on 16 vCPUs (AMD EPYC).", "Together these used 2.0 vCPU-hours."]}}